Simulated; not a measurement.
{"fragment": "AlH(CH3)2", "formula": "AlC2H7", "covered_by": "Me-amd*, 4 in the cell, or 2.2 a nm²", "abbreviations": {"Me-amd": "N,N'-dimethylacetamidinate, C4H9N2"}, "face": "θ-CuAl₂(001)", "about": "Part of a network of reactions for the thermal atomic layer deposition of CuAl2 on itself. The slab was cut from the crystal at rev-vdW-DF2's lattice (a = 6.044, c = 4.870 Å), and is 7.1 Å thick, with its lowest 55% of atoms held and Al outermost. In rev-vdW-DF2 it had the lowest surface energy of 29 endings of 9 low-index faces that aren't polar, each in its smallest cell, at chemical potentials midway between those of the film's equilibria with its two neighbouring solids. In rev-vdW-DF2's tests of this slab with Cl, CO and an adatom, a finer k-mesh than the energies' moved an energy of adsorption by up to 0.07 eV (5.8%), a wider cell (where the site was the same) by 0.02 eV (1.8%), and more held layers by 0.10 eV (8.0%), where the percentages are of those energies' mean size. The film is taken to be this form of the crystal, though it may grow in another, or be amorphous.", "method": "Plane-wave PAW DFT in our DFT code. rev-vdW-DF2 made the structures and vibrations, from starts that learned potentials proposed, and r²SCAN+rVV10, optB88-vdW and RPBE are single points on those structures. optB88-vdW is close kin to rev-vdW-DF2, so their agreement shows little. RPBE has no dispersion, so it binds large fragments too weakly, to the slab and to each other. A star marks what is adsorbed. Energies are electronic, with no zero-point energy unless they say so. PET-MAD ran with D3 dispersion. The slab is Al80Cu30, with its lowest 60 atoms held, in a cell of 1.83 nm² by 27.5 Å, with a dipole correction. Its k-mesh is 2×2 shifted for structures and 3×3 for energies, which are extrapolated from a Gaussian smearing of 0.2 eV. Each energy had a search for lower electronic states. rev-vdW-DF2's also tested for a magnet, and the other methods have spin only where it found one. In a bond or a structure the slab's atoms are marked (s) and the layer's (l), and z is from the slab's highest atom under the layer alone. Atoms count as bonded within 1.22 times the sum of their covalent radii plus 0.1 Å, and hollows of different stacking aren't told apart. Wavenumbers are with the slab held still, so by the reduced mass the stretch of a bond to one of its atoms is too low, by up to about half where that atom is much the lighter. The layer is held still too, so the stretch of a heavy atom's bond to one of its light atoms can be several times too low. The layer's copies are spectators, and whatever the equation names is added to them. Every structure has that same count, which stay whole on the slab but are arranged anew, and its energy is taken against the layer alone, as its own search arranged it, which needn't be the lowest way. What is added can squeeze the spectators into the rest of a small cell, which can cost more than on a wide face at this coverage. Only a metal atom that is added, bare or in a complex, may bond to spectators, and not if one of its ligands is their like. Any other bond to one counts as another species, and so as another step. Whether such a layer would form, or last at a process's temperature, isn't tested here.", "the_layer_alone_in_rev-vdW-DF2": {"copies_by_their_bonds": {"N to 1 Al (×2)": 4}}, "known_errors": ["Against 9 binding energies of H, O and small molecules on Ru, Rh and Ir, derived from measurements, the mean absolute error was 0.33 eV (29% of the mean size) in rev-vdW-DF2, 0.49 (43%) in r²SCAN+rVV10, 0.33 (29%) in optB88-vdW and 0.29 (25%) in RPBE. In rev-vdW-DF2, all of them were too strong. RPBE's error is mostly that of NH₃ and two alkanes, which it binds too weakly or not at all. In rev-vdW-DF2, 7 differences between them of over 0.2 eV (0.61 on average) were 25% off, and 100% had the right sign. So rev-vdW-DF2 missed our pass mark (0.2 eV and 25%, with differences under 50% off and 85% right in sign). Trends between faces are barely tested. No measured case had a halogen, a precursor or a large ligand, or was on Mo or a compound.", "In all 26 whole reactions that were checked against tabulated enthalpies (of metal halides, carbonyls and RuO₄), all four methods put the way from the gaseous precursor to the film too far uphill, by a mean 1.6 to 1.9 eV a molecule (47% to 57% of the mean size). Their spread doesn't show this error, and how it's shared among the steps is unknown.", "That check is of clean faces. Among spectators only two values were checked, water's binding among O on Ru and CO's barrier to burning among O on Rh (with 0.44 of a layer, against the measured 0.5), and the mean absolute error was 0.18 eV (20% of the mean size) in rev-vdW-DF2, 0.33 (37%) in r²SCAN+rVV10, 0.18 (21%) in optB88-vdW and 0.27 (30%) in RPBE. These are too few for a pass.", "A lower arrangement may exist. A fragment that is no step's reactant has seldom had such a start.", "Of 161 random states and tops on covered faces, a search twice as long from another seed found one lower by over 0.1 eV for 29 (18%), by 1.12 eV at most, and only a higher one for 25. It found one for 1 of the 2 that had none.", "In 14 random cases with no spin in the narrower cells, VASP's r²SCAN+rVV10 gave the saddles' heights over their two ends within 0.008 eV of this program's on average (1.0% of their mean size), and 0.04 eV at worst."], "search": "The learned potential PET-MAD relaxed 56 starts, and then 32 changes to the lowest. The starts brought the free molecule down onto the layer or into a hole in it, or took its poses from the clean face, so a lower form may lie behind a barrier. Another learned potential relaxed the lowest again. DFT relaxed 5 of the proposed structures.", "reaction": "AlH(CH3)2(g) → AlH(CH3)2*", "its_energy_eV": {"covered": {"rev-vdW-DF2": -2.01, "r²SCAN+rVV10": -2.22, "optB88-vdW": -2.15, "RPBE": -0.81, "range": "1.41 eV, 78% of their mean size (0.21 eV without RPBE)", "signs": "agree"}, "clean": {"rev-vdW-DF2": -1.53, "r²SCAN+rVV10": -1.71, "optB88-vdW": -1.57, "RPBE": -0.97}}, "rise_from_the_clean_face_eV": {"rev-vdW-DF2": -0.48, "r²SCAN+rVV10": -0.5, "optB88-vdW": -0.58, "RPBE": 0.16, "range": "0.74 eV, 172% of their mean size (0.10 eV without RPBE)", "signs": "differ, but only by RPBE's"}, "entrance": "PET-MAD pressed the molecule through the layer onto the slab and lifted it off in several ways, and DFT relaxed only the highest point of the lowest one or two, with the height of its centre held and springs that keep its bonds from stretching far, which can raise it. A point whose layer then moved by over 0.8 Å is passed over, so the easiest way in may be lower. It lay 6.4 Å from the slab, and at -0.28 eV against the free molecule in rev-vdW-DF2. So no clear barrier over the gas was seen, but the potential may hide one further in.", "in_rev-vdW-DF2": {"bonded": "Al to 3 Al; H to 1 Al", "bonded_on_the_clean_face": "Al to 3 Al; H to 1 Al", "bonds_to_the_slab_Å": {"Al1–Al(s)": [2.78, 2.81, 3.04], "H10–Al(s)": [1.78]}, "own_bonds_Å": {"Al1–C2": 2.0, "Al1–C6": 2.0, "Al1–H10": 1.74}, "bader_charge_e": -0.54, "bader_charges_e": {"Al1": 1.77, "C2": -0.67, "C6": -0.67}, "work_function_eV": {"the_layer_alone": 2.29, "with_it": 2.49}, "wavenumbers_cm-1": "83 99 114 124 132 137 188 212 218 535 550 572 613 619 658 725 1031 1139 1146 1385 1394 1396 1406 1429 2902 2919 2970 2985 3020 3021", "to_the_nearest_spectators_Å": ["H9–H(l) 2.30", "H8–N(l) 2.69", "H5–C(l) 2.73"], "structure_Å": "Al1 0.00 0.00 1.93; C2 0.06 1.63 3.08; H3 0.67 1.41 3.97; H4 0.42 2.56 2.62; H5 -0.97 1.81 3.45; C6 -0.88 -1.45 2.98; H7 -0.19 -1.77 3.79; H8 -1.20 -2.34 2.43; H9 -1.77 -1.01 3.47; H10 1.62 -0.50 1.55; Al(s) -1.04 -1.05 -0.43; Al(s) 2.11 -0.66 -0.15; Al(s) -0.16 1.52 -0.43; H(l) -4.06 -1.15 3.38; N(l) 0.23 -4.54 1.87; C(l) -2.90 3.52 2.54"}, "notes": ["Some of the clean face's values are from a cell of another width."], "run_times": ["a search for a fragment's layers with the learned potential PET-MAD (230 atoms): 6,052 s on 16 vCPUs (AMD EPYC).", "anneals by molecular dynamics, and relaxations with a learned potential, and not DFT (170 atoms): 183 s on one shared H100.", "relaxations with a learned potential, and not DFT, 2 runs (170 to 180 atoms): 3 to 4 s each on one shared H100.", "rev-vdW-DF2 relaxation of a slab in our DFT code, 9 runs (170 to 180 atoms): 210 to 1,266 s each on 16 vCPUs (AMD EPYC, Intel Xeon).", "rev-vdW-DF2 single point on a slab in our DFT code, with a search for lower electronic states, 5 runs (170 to 180 atoms): 46 to 487 s each on 16 vCPUs (AMD EPYC).", "a search for a fragment's poses with the learned potential PET-MAD (120 atoms): 1,030 s on 16 vCPUs (AMD EPYC).", "a search for a fragment's poses among spectators with the learned potential PET-MAD (180 atoms): 2,314 s on 16 vCPUs (Intel Xeon).", "r²SCAN+rVV10 single point on a slab in our DFT code, with a search for lower electronic states, 4 runs (170 to 180 atoms): 231 to 837 s each on 16 vCPUs (AMD EPYC, Intel Xeon).", "optB88-vdW single point on a slab in our DFT code, with a search for lower electronic states, 4 runs (170 to 180 atoms): 98 to 176 s each on 16 vCPUs (AMD EPYC, Intel Xeon).", "RPBE single point on a slab in our DFT code, with a search for lower electronic states, 4 runs (170 to 180 atoms): 63 to 113 s each on 16 vCPUs (AMD EPYC, Intel Xeon).", "rev-vdW-DF2 force constants of an adsorbate by finite differences in our DFT code, 2 runs (180 atoms): 989 to 1,189 s each on 16 vCPUs (Intel Xeon).", "rev-vdW-DF2 relaxation with a molecule's height held in our DFT code, with the learned potential PET-MAD choosing the steps, 2 runs (180 atoms): 322 to 446 s each on 16 vCPUs (AMD EPYC, Intel Xeon).", "a run of our DFT code that needed more memory (180 atoms): 470 s on 16 vCPUs (Intel Xeon).", "rev-vdW-DF2 single point on a slab in our DFT code, with a search for lower electronic states (180 atoms): 183 s on 32 vCPUs (AMD EPYC)."]}